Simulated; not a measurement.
{"formula": "BaAsN", "space_group": "C2/m", "property": "Bader charges", "method": {"name": "r²SCAN+rVV10, with Bader's analysis of the density", "program": "our DFT code", "known_error": "In our tests on over 100 crystals, our DFT code's and VASP's mean charges of an element differed by 0.01 e in the median, and by about 0.3 e at most, in perchlorates, where our DFT code's match a calculation with all the electrons."}, "notes": ["A Bader charge is not an oxidation state: in a salt it's usually smaller, and in an alloy it also counts how the atoms share the space.", "Our own script averages the atoms' charges, and gives any maximum of the density on a bond between two like atoms of a non-metal or metalloid to those atoms.", "Electrons between the atoms, as in an electride, count as an atom's unless the density has a maximum there."], "structure": {"cell": {"a": 16.387, "b": 4.512, "c": 4.461, "beta": 94.96}, "sites": [["Ba", "4i", 0.1354, 0, 0.4647], ["As", "4i", 0.2883, 0, 0.0117], ["N", "4i", 0.023, 0, 0.9074]], "relaxed_in": "r²SCAN+rVV10", "starting_structure": "a calculated one from the Alexandria database"}, "values": {"mean_charges_e": {"Ba": 1.33, "As": -0.9, "N": -0.43}, "mean_basin_volumes_Å3": {"Ba": 29.3, "As": 32.8, "N": 18.5}}, "ground_state": {"method": "r²SCAN+rVV10", "program": "our DFT code", "energy_above_hull_meV_per_atom": 87, "magnetic_order": "none"}, "run_times": {"this_property": ["Our DFT code, r²SCAN+rVV10 single point with Bader charges (6 atoms, 540 k-points): 7 s on 16 vCPUs (AMD EPYC)."]}}